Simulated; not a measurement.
{"formula": "MgMoO4", "space_group": "P2/c", "property": "spin–orbit splittings at the band edges", "method": {"name": "r²SCAN with spin–orbit coupling", "program": "dft", "known_error": "In our tests on 11 semiconductors with no atom heavier than tellurium, r²SCAN's split-off energies were typically 5% under the measured ones (in Carrier and Wei, arXiv:cond-mat/0403409), while its gaps are usually too narrow, and its spin splittings have had only one test against measurement (Sakano et al., arXiv:1205.3005)."}, "notes": ["The bands, and so the gap, were made self-consistent with spin–orbit coupling, with no atom moved.", "The crystal has an inversion, which with time reversal keeps every level twofold, so no band's spins are split.", "Coordinates of k are in the reciprocal axes of the conventional cell.", "The remaining notes are on the crystal's structure and ground state.", "A crystal with this formula and space group has been made, but this one began from another, predicted structure, and needn't have the same arrangement of atoms.", "The gap in r²SCAN is typically 20 to 30% too narrow, by our tests."], "caution": "The crystal's structure or ground state is in some doubt; see the notes after the results.", "structure": {"cell": {"a": 5.361, "b": 5.38, "c": 5.659, "beta": 116.25}, "sites": [["Mg", "2e", 0, 0.1309, 0.25], ["Mo", "2f", 0.5, 0.6436, 0.25], ["O", "4g", 0.2179, 0.1406, 0.662], ["O", "4g", 0.3149, 0.3844, 0.3526]], "relaxed_in": "r²SCAN", "starting_structure": "a calculated one from the Alexandria database"}, "values": {"r²SCAN_gap_without_the_coupling_eV": 2.75, "r²SCAN_gap_with_the_coupling_eV": 2.74, "valence_top_at": "Γ", "conduction_bottom_at": "near k = (0.17, 0.5, −0.19)", "valence_spin_splitting_meV": 0, "valence_spin_splitting_coefficient_α_eV_Å": 0, "conduction_spin_splitting_meV": 0, "conduction_spin_splitting_coefficient_α_eV_Å": 0}, "measured": ["Measured on MgMoO4 (C2/m): band gap 4.97 eV (single crystal, optical absorption edge).", "Measured on MgMoO4 (C2/m): optical gap 4.97 eV (the energy at which the edge's Urbach tails converge, from 100 to 500 K, by optical absorption, on a single crystal)."], "ground_state": {"method": "r²SCAN", "program": "dft", "energy_above_hull_meV_per_atom": 62, "magnetic_order": "none"}, "notes_on_the_results": {"notes": ["Without the coupling, neither edge is a threefold level that lies clear of the other bands, so no split-off energy is given.", "The remaining notes are on the crystal's structure and ground state.", "The crystal lies 62 meV per atom above another structure of this formula, a measured one (COD 2300504) in space group C2/m."]}, "run_times": {"this_property": ["r²SCAN+SOC single point with band energies (12 atoms, 72 k-points, with a search for the band edges over many further k-points): 10 s on 16 vCPUs (AMD EPYC)."]}}